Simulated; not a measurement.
{"formula": "LiVSi2O6", "space_group": "P2_1/c", "property": "refractive index and optical absorption", "method": {"name": "r²SCAN+U by independent particles, moved to HSE06's gap, without excitons, local fields, phonons or spin–orbit coupling", "program": "dft", "known_error": "We have no test on magnets, and in our tests on 54 other crystals with direct gaps over 1.2 eV, it missed the refractive index measured below the gap by 3% on average."}, "notes": ["In a magnet one shift for all transitions is crude, and those within an ion's own shell, which colour many such crystals, are missing.", "The onsets share the error of HSE06's gap. In our tests on seven magnetic oxides of Ti or V, HSE06's gap was 0.9 to 2.2 eV wider than the measured one.", "The remaining notes are on the crystal's structure and ground state.", "In our tests on oxides, the gap in r²SCAN with a U missed measured ones by 0.5 eV on average, and was about as often too wide as too narrow.", "r²SCAN+U can choose the wrong magnetic order, or give one to a crystal that really has none."], "caution": "Some of these results are doubtful; see the notes after them.", "structure": {"cell": {"a": 9.31, "b": 8.609, "c": 5.281, "beta": 103.14}, "sites": [["Li", "4e", 0.2489, 0.0085, 0.0153], ["V", "4e", 0.2503, 0.6556, 0.018], ["Si", "4e", 0.0491, 0.16, 0.2652], ["Si", "4e", 0.4505, 0.1602, 0.7058], ["O", "4e", 0.1089, 0.2308, 0.0204], ["O", "4e", 0.1202, 0.5095, 0.8058], ["O", "4e", 0.1309, 0.6649, 0.3053], ["O", "4e", 0.369, 0.6632, 0.7268], ["O", "4e", 0.3736, 0.5037, 0.2341], ["O", "4e", 0.3954, 0.2215, 0.4068]], "relaxed_in": "r²SCAN+U (U = 1 eV on V)", "starting_structure": "a measured one from the Crystallography Open Database"}, "values": {"refractive_index_at_long_wavelengths": 1.73, "electronic_permittivity": 2.99, "refractive_index_at_589_nm": 1.75, "refractive_index_at_589_nm_by_polarisation": {"at 35° from c": 1.71, "along b": 1.77, "at 49° from a": 1.78}, "birefringence_at_long_wavelengths": 0.06, "birefringence_at_589_nm": 0.068, "abbe_number": 49, "onset_of_direct_absorption_at_1_per_μm_eV": 3.53, "onset_above_band_gap_eV": 0.13, "onset_of_direct_absorption_at_10_per_μm_eV": 5.6, "direct_absorption_at_589_nm_per_μm": 0, "efficiency_of_an_ideal_solar_cell_0.5_μm_thick_by_direct_absorption_percent": 0.5}, "ground_state": {"method": "r²SCAN+U", "program": "dft", "energy_above_hull_meV_per_atom": 0, "magnetic_order": "antiferromagnetic"}, "notes_on_the_results": {"notes": ["Every transition is moved up by 1.60 eV, which makes the least direct gap 3.42 eV, as in HSE06. That is also its band gap, to within 0.02 eV.", "The transition across r²SCAN+U's least direct gap, at Γ, is forbidden or nearly so: its Kane energy 2|p|²/m is under 0.01 eV. No transition at that point up to 3.0 eV higher has a mean Kane energy of 1 eV.", "Some polarisation reaches 1 per μm at 3.51 eV, but from 3.67 to 4.68 eV none does, and only at 5.79 eV do they all. The first polarisation lies at 36° from a and the last at 37° from c, 76° apart. In between, the strongest absorption falls back to 0.00 per μm, at 3.86 eV.", "Up to 10 eV, the mean ε₂, smoothed by 0.1 eV, has peaks of 0.93 at 5.8 eV, 1.3 at 7.5 eV, 2.6 at 8.9 eV and 2.5 at 9.7 eV.", "A weaker band lies below the main absorption, and the onset at 1 per μm may be either's."]}, "run_times": {"this_property": ["HSE06 single point with band energies (40 atoms, 20 k-points, bands at 6 k-points, spin-polarised): 2.2 min on 16 vCPUs (AMD EPYC).", "r²SCAN+U single point with independent-particle optics (40 atoms, 112 k-points, 239 bands, k·p interpolation between the k-points, spin-polarised): 3.8 min on 16 vCPUs (AMD EPYC).", "r²SCAN+U single point with independent-particle optics (40 atoms, 112 k-points, 1 k-point for the optics, 73 empty bands, spin-polarised): 2.6 min on 16 vCPUs (AMD EPYC).", "Together these used 2.3 vCPU-hours."]}}